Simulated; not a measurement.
{"formula": "GeSi2As3", "space_group": "C2/m", "property": "spin–orbit splittings at the band edges", "method": {"name": "r²SCAN with spin–orbit coupling", "program": "dft", "known_error": "In our tests on 11 semiconductors with no atom heavier than tellurium, r²SCAN's split-off energies were typically 5% under the measured ones (in Carrier and Wei, arXiv:cond-mat/0403409), while its gaps are usually too narrow, and its spin splittings have had only one test against measurement (Sakano et al., arXiv:1205.3005)."}, "notes": ["The bands, and so the gap, were made self-consistent with spin–orbit coupling, with no atom moved.", "The crystal has an inversion, which with time reversal keeps every level twofold, so no band's spins are split.", "Coordinates of k are in the reciprocal axes of the conventional cell."], "caution": "The crystal's structure or ground state is in some doubt; see the notes after the results.", "values": {"r²SCAN_gap_without_the_coupling_eV": 0.93, "r²SCAN_gap_with_the_coupling_eV": 0.92, "valence_top_at": "zone-boundary point k = (1, 0, −0.5)", "conduction_bottom_at": "near k = (0.98, 0.45, −0.5)", "valence_spin_splitting_meV": 0, "valence_spin_splitting_coefficient_α_eV_Å": 0, "conduction_spin_splitting_meV": 0, "conduction_spin_splitting_coefficient_α_eV_Å": 0}, "structure": {"cell": {"a": 16.132, "b": 3.707, "c": 9.63, "beta": 105.05}, "sites": [["Ge", "4i", 0.0682, 0, 0.0923], ["Si", "4i", 0.262, 0, 0.7066], ["Si", "4i", 0.3683, 0, 0.582], ["As", "4i", 0.0388, 0, 0.3325], ["As", "4i", 0.3344, 0, 0.3269], ["As", "4i", 0.3426, 0, 0.9507]], "relaxed_in": "r²SCAN+rVV10", "starting_structure": "a calculated one from the Open Quantum Materials Database"}, "ground_state": {"method": "r²SCAN+rVV10", "program": "dft", "energy_above_hull_meV_per_atom": 0, "magnetic_order": "none"}, "notes_on_the_results": {"notes": ["Without the coupling, neither edge is a threefold level that lies clear of the other bands, so no split-off energy is given.", "The remaining notes are on the crystal's structure and ground state.", "At its size, the gap in r²SCAN+rVV10 is typically 20 to 40% too narrow, by our tests, and can be under half the real one."]}, "run_times": {"this_property": ["r²SCAN single point, 2 runs (12 atoms): 7 s (36 k-points) and 13 s (144 k-points) on 4 vCPUs (AMD EPYC).", "r²SCAN single point with band energies (12 atoms, 36 k-points, bands at 90 k-points): 5 s on 16 vCPUs (AMD EPYC).", "r²SCAN single point with band energies, 2 runs (12 atoms, 36 k-points): 13 s (bands at 32 k-points) and 16 s (bands at 45 k-points) on 4 vCPUs (AMD EPYC).", "r²SCAN+SOC single point with band energies (12 atoms, 36 k-points, with a search for the band edges over many further k-points): 8 s on 16 vCPUs (AMD EPYC).", "Together these used 6.7 vCPU-minutes."]}}